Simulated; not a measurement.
{"film": "amorphous In–Zn oxide (In:Zn = 1:1)", "defect": "one added H", "series": "Added H atoms in amorphous In–Zn oxide (In:Zn = 1:1), from site to site", "method": "Plane-wave PAW DFT in our DFT code, at the one k-point (¼, ¼, ¼) and at the film's own fixed lattice. r²SCAN found the structures, with the middle of a smooth cutoff at 330 eV in the searches and then at 540 eV. HSE06, DD-PBE0 and HISS are single points at those structures, at 510 eV. DD-PBE0 has 1/ε∞ = 0.248 of exact exchange, by the film's calculated ε∞, and HISS is a double range-separated hybrid. An even number of electrons was relaxed without spin, and then tested for a lower magnetic state in r²SCAN, but in the hybrids only at saddles with a narrow gap. \"HSE06, relaxed\" is no single point, but has each structure converged again in HSE06. At each charge DFT relaxed starting structures about the site, and for a full shell that stayed there a learned potential proposed more. The lowest form at the site was taken, which needn't be the lowest in the cell. Where hops were searched, it then settled, step by step, into any lower minimum that it reaches with its electrons kept, either over less than 0.2 eV or, if that minimum is no hop away, by a way no higher than its lowest hop. Values are for the settled form unless they say otherwise. H was searched throughout one sphere, of radius 3.5 Å about an O, so its forms lie at different places. At +1 it's a hydroxyl. At −1 it was searched as H⁻ on metal, and separately as a hydroxyl beside two electrons that metals trap within 4.2 Å of the H, and a level takes the lower of those in each method unless it says otherwise. That second search mostly began by drawing two metals together as the O between them made way. It had no learned potential, hops or settling, so how fast its form arises is unknown, and charge 0 wasn't started from it. A formation energy has the Fermi level at the conduction edge, counts O from ½O₂ and H from ½H₂ at rest, and has Kumagai and Oba's correction for a charge's images. A level (q/q′) is the Fermi level at which those charges tie. Levels are counted from the same method's conduction edge in the perfect cell, with its atoms at rest, so a negative one is in the gap and a positive one in the band. That edge is at Γ, from a 2×2×2 mesh. Electrons that spread over more than a quarter of the atoms are the band's, and give no value. Atoms' shares and charges, lengths and harmonic wavenumbers are r²SCAN's. A free energy adds the ideal gas and three modes for each atom that comes or goes, and no other change in the film's vibrations or edges. To see whether the glass itself had relaxed, each full shell's form was undone, with any missing O put back in the best of up to 25 holes. A form one hop away wasn't, and may include such a gain. It's the end of one of the lowest few hops, and others may end lower. In, Ga and Zn count as bonded to O within 2.65, 2.35 and 2.5 Å, and to H within 2.45, 2.2 and 2.25. A bond to O is broken or made if it passes that by 0.15 Å on both sides. Coordinates are in Å from the O, the vacant site, the H or the middle of two H.", "film's_making": "The film is modelled by 7 cubic, periodic and stoichiometric cells of 162 atoms, with no surface and no hydrogen of their own. A learned potential cooled each from a melt, at 10 K/ps from 1,900 to 700 K, at no pressure. 5 more of this film's cells were dropped for beginning to crystallise. r²SCAN relaxed the cells to zero pressure, though a cube keeps a shear stress of about 1 GPa, and aged them: it put a vacancy (neutral, and +2) or a proton at each O, or a hydride beside each metal atom, relaxed, undid that and relaxed again, and kept any form that was over 0.04 eV lower with no O–O or metal–metal bond. A wider search can still find lower ones. A sputtered or ALD film isn't made so, and its structure may differ.", "known_errors": "At 34 sites r²SCAN's search was repeated with twice the effort and another seed. Of their 60 forms, 49 kept their energy within 0.05 eV. Seven came out lower, by up to 0.4 eV (about 30% of r²SCAN's gap), and four higher, by up to 0.75. Forms in five compositions were relaxed again in cells eight times as large, in r²SCAN at the lower cutoff and with no new search. Some bare vacancies then gave their electrons to the band, and fell by 0.4 to 1.5 eV (30% of r²SCAN's gap or more), so the small cell can hold forms that a film wouldn't. They were all three neutral ones whose filled level lay within 0.3 eV of the conduction edge, three of 13 from there to 0.7, and seven of nine at +1 within 0.6, but none of 13 deeper forms. With electrons kept at the defect, 39 levels moved by 0.05 eV (root mean square; 4% of that gap), and 81 formation energies by 0.06, but 20 others, in which more than five atoms move over 0.5 Å, by 0.18 (15%). At the same structures, 16 r²SCAN levels differed in VASP by 0.04 eV, and 40 formation energies by 0.07 (root mean squares; 3 and 5% of the gap). From each method's conduction edge, 29 levels lay on average 0.57 eV higher in r²SCAN than in the RPA with G₀W₀'s edge, and 0.40 higher in HSE06 (19 and 14% of G₀W₀'s gap). DD-PBE0's and HISS's differed from the RPA's by 2 and 5% of it (root mean squares), though their gaps are 17% wider. Those tests were made before the hydroxyl was searched at −1. With about twice the starts its energy stayed within 0.05 eV at 17 of 24 sites, fell at six, by up to 0.3 eV (about 25% of r²SCAN's gap), and rose at one, by 0.4. A site then also starts from the whole cell's other minima, which lowered about one in eight, by a median of 0.3 eV and up to 1.2. Others may be missed by as much. In cells eight times as large, 20 forms with two electrons trapped beside one H were relaxed again too. Five of the nine whose filled level lay over r²SCAN's conduction edge or within 0.3 eV of it gave them to the band, but none of 11 deeper ones. With their electrons kept, their levels moved by 0.05 eV (root mean square; 3% of r²SCAN's gap). With the hydroxyl, 13 r²SCAN levels differed in VASP by 0.02 eV (2% of the gap), and 11 lay on average 0.57 eV over the RPA's, HSE06's 0.36 over, DD-PBE0's 0.04 under and HISS's 0.06 over (19, 12, 1 and 2% of G₀W₀'s gap). The correction for images puts its whole charge at the H, which by a model of two point charges lowers its level by about 0.02 eV.", "lab_check": "We found no measured thermodynamic level or formation energy of this defect in an amorphous film, so those and their trends with composition are unchecked. r²SCAN and HSE06 make H a shallow donor in crystalline ZnO, In₂O₃ and β-Ga₂O₃, as H or muonium is observed to be, while DD-PBE0 and HISS put its (+1/−1) level 0.3 eV under β-Ga₂O₃'s conduction edge. In dense amorphous InGaZnO₄ each method makes the lowest H⁺ stabler than the lowest H⁻ up to the conduction edge, in all eight cells, and in HSE06 no neutral atom was stable at any of 58 sites, as measured carriers and muons imply. A hydroxyl beside two trapped electrons, which was searched after that check, is stabler than the cell's lowest H⁺ at the edge in one of them in DD-PBE0 and HISS, and in none in r²SCAN or HSE06. With no bar set, H⁻'s filled level there (at the 50 or so sites where it stood out from the valence band) was on average 27% shallower in HSE06 than a measured state that grows with H but may be OH's, and 3 to 6% deeper in HISS and DD-PBE0. Five of hydrogen's harmonic wavenumbers in crystalline ZnO and In₂O₃ were 5.3% from measured ones in r²SCAN (root mean square, with the stretches' anharmonicity taken out), which just misses our bar of 5%. HSE06's gap of amorphous InGaZnO₄ is 21% under measured ones, and DD-PBE0's and HISS's are 8 to 9% over.", "cell": {"atoms": "In36 Zn36 O90", "side_Å": 12.82, "film's_density_g/cm³": 6.32}, "site": "cell 1, site 97, an O that was chosen at random, apart from its cell's others", "cell's_gap_eV": {"r²SCAN": 1.0, "HSE06": 2.09, "DD-PBE0": 2.76, "HISS": 2.97, "HSE06, relaxed": 2.17}, "calculated_static_permittivity_in_the_correction": 14.6, "charges": [{"charge": "+1", "starting_structures": "53, of which 9 went to another place or bonding", "hydrogen_is": "a hydroxyl", "hydrogen": [{"nearest_O_Å": 0.97, "next_O_Å": 2.42, "between_those_O_Å": 2.8, "nearest_O's_metals": "In at 2.15 Å (6 O), In at 2.16 Å (5 O), In at 2.64 Å (6 O)", "Bader_charge_e": 0.58}], "from_the_chosen_site_Å": 3.15, "film's_change": {"furthest_move": "Zn by 0.95 Å", "move_over_0.5_Å": "2 Zn and 2 O", "bonds_broken": "2 In–O and 3 Zn–O", "bonds_made": "2 In–O and 2 Zn–O"}, "atoms_within_3.5_Å_xyz": "H 0.00 0.00 0.00; O -0.51 -0.42 -0.71; O -0.93 2.23 0.09; In -2.29 0.79 -0.64; In -0.45 -2.55 -0.45; O 1.14 -2.27 1.07; O 1.02 0.74 2.51; O 1.62 1.39 -1.93; In 1.48 -0.59 -2.44; O -2.10 0.54 2.17; In -0.73 2.16 2.18; Zn 1.26 -1.16 2.74; In 0.64 3.08 -1.03; O 1.22 -2.57 -1.76", "H's_wavenumbers_cm⁻¹": [3686, 906, 656], "formation_energy_eV": {"r²SCAN": -1.04, "HSE06": -0.87, "DD-PBE0": -0.58, "HISS": -0.42, "HSE06, relaxed": -0.86}, "of_which_the_images'_correction_in_r²SCAN_eV": 0.07}, {"charge": "0", "searched_without": "any start from the hydroxyl beside trapped electrons, which with one electron may be a form too, and the lowest", "starting_structures": "2, of which 1 gave electrons to the conduction band", "hydrogen_is": "H on metal", "hydrogen": [{"nearest_O_Å": 2.389, "its_metals": "Zn at 1.76 Å (4 O), Zn at 1.83 Å (4 O)", "Bader_charge_e": -0.2}], "from_the_chosen_site_Å": 2.13, "film's_change": {"furthest_move": "O by 0.68 Å", "move_over_0.5_Å": "1 O and 1 Zn", "bonds_broken": "1 In–O and 4 Zn–O", "bonds_made": "1 In–O and 3 Zn–O"}, "formation_energy_eV": {"r²SCAN": 2.04, "HSE06": 2.36, "DD-PBE0": 2.36, "HISS": 2.51}}, {"charge": "−1", "searched_as": "H⁻ on metal", "starting_structures": "45, of which 8 went to another place or bonding and 7 gave electrons to the conduction band", "hydrogen_is": "H on metal", "hydrogen": [{"nearest_O_Å": 2.621, "its_metals": "Zn at 1.63 Å (3 O), Zn at 1.82 Å (4 O)", "Bader_charge_e": -0.44}], "from_the_chosen_site_Å": 2.05, "film's_change": {"furthest_move": "O by 0.69 Å", "move_over_0.5_Å": "2 O and 1 Zn", "bonds_broken": "2 In–O and 4 Zn–O", "bonds_made": "2 In–O and 2 Zn–O"}, "atoms_within_3.5_Å_xyz": "H 0.00 0.00 0.00; Zn -0.81 0.66 -1.26; Zn 0.57 1.22 1.23; In 0.69 -2.05 -1.45; O 0.18 -2.56 0.52; O 0.61 -0.28 -2.54; O 2.20 1.48 -0.05; O 0.53 -0.04 2.64; O -1.41 2.05 1.04; O -2.44 -0.75 1.13; In -0.79 -1.54 2.20; O -0.21 2.48 -1.72; O -2.69 0.21 -1.54; Zn -2.68 -1.67 -0.57; In 1.95 1.37 -2.19; O -1.44 -2.24 -2.02", "H's_wavenumbers_cm⁻¹": [1524, 945, 714], "highest_filled_Kohn–Sham_level_with_over_8%_on_H,_where_near_or_over_the_valence_edge_eV": {"r²SCAN": -0.76, "HSE06": -1.68, "DD-PBE0": -2.34, "HISS": -2.46, "HSE06, relaxed": -1.72}, "formation_energy_eV": {"r²SCAN": 1.3, "HSE06": 1.18, "DD-PBE0": 0.87, "HISS": 0.87, "HSE06, relaxed": 1.15}, "of_which_the_images'_correction_in_r²SCAN_eV": 0.06, "to_add_for_a_free_energy_eV": {"for its H, against 0.05 bar of H₂": {"100 °C": 0.31}}}, {"charge": "−1", "searched_as": "a hydroxyl beside two trapped electrons", "starting_structures": "94, of which 65 gave electrons to the conduction band, 8 went to another place or bonding and 5 trapped their charge elsewhere in the film", "hydrogen_is": "a hydroxyl", "hydrogen": [{"nearest_O_Å": 0.997, "next_O_Å": 1.6, "between_those_O_Å": 2.58, "nearest_O's_metals": "Zn at 2.01 Å (4 O), In at 2.15 Å (5 O), In at 2.23 Å (7 O)", "Bader_charge_e": 0.61}], "trapped_electrons": {"of_the_highest_filled_level": "Zn with 3 O has 19% (and gains 0.47 e), In with 4 O has 16% (and gains 0.58 e)", "closest_of_those_metals": "Zn–In at 2.73 Å, against 3.24 in the perfect film"}, "from_the_chosen_site_Å": 2.86, "film's_change": {"furthest_move": "O by 3.13 Å", "move_over_0.5_Å": "3 O", "bonds_broken": "3 In–O and 2 Zn–O", "bonds_made": "3 In–O and 1 Zn–O"}, "atoms_within_3.5_Å_xyz": "H 0.00 0.00 0.00; O -0.54 0.58 -0.61; O 0.71 -1.20 0.78; Zn -1.31 -1.76 1.00; O -1.54 0.04 1.94; Zn -1.32 -0.64 -2.01; In 2.14 -0.81 -1.03; In 0.58 0.13 2.52; In 0.43 2.40 -1.21; O 0.57 -1.46 -2.30; In -2.38 1.46 0.30; O 2.11 1.24 -1.42; O 0.48 2.11 1.92; O -2.74 0.80 -1.87", "H's_wavenumbers_cm⁻¹": [2998, 1136, 1042], "trapped_electrons'_Kohn–Sham_level_eV": {"r²SCAN": -0.13, "HSE06": -0.67, "DD-PBE0": -1.31, "HISS": -1.14, "HSE06, relaxed": -0.73}, "formation_energy_eV": {"r²SCAN": 1.66, "HSE06": 1.5, "DD-PBE0": 1.2, "HISS": 1.28, "HSE06, relaxed": 1.47}, "of_which_the_images'_correction_in_r²SCAN_eV": 0.08, "relaxed_at_+1,_in_r²SCAN_at_the_lower_cutoff": {"over_the_form_given_at_+1_eV": 1.48, "film's_furthest_atom_from_its_first_place_Å": 3.17}}], "level_(+1/−1)_from_the_conduction_edge_eV": {"r²SCAN": 1.17, "HSE06": 1.03, "DD-PBE0": 0.73, "HISS": 0.64, "HSE06, relaxed": 1.01}, "that_level_with_each_form_at_−1_eV": {"searched as H⁻ on metal": {"r²SCAN": 1.17, "HSE06": 1.03, "DD-PBE0": 0.73, "HISS": 0.64, "HSE06, relaxed": 1.01}, "searched as a hydroxyl beside two trapped electrons": {"r²SCAN": 1.35, "HSE06": 1.19, "DD-PBE0": 0.89, "HISS": 0.85, "HSE06, relaxed": 1.17}}, "stable_charge_at_the_conduction_edge,_before_any_hop": {"r²SCAN": "+1", "HSE06": "+1", "DD-PBE0": "+1", "HISS": "+1", "HSE06, relaxed": "+1"}, "those_methods_agree_on_it": true, "repeats": [{"method": "r²SCAN in VASP 6.6.1, with its usual PAW potentials (In_d, Ga_d, Zn, O and H), at 600 eV and at the same k-point and structures. Where a filled level lies within 0.5 eV of the conduction edge, the lower of a singlet and a triplet is taken. A charged cell's PBEsol start warns of BRMIX, as it begins from neutral atoms. The gases, the alignment, the gap and the edge are VASP's own, the last two from a run at Γ alone.", "cell's_gap_eV": 0.98, "formation_energy_by_charge,_with_the_first_form_at_−1_eV": {"+1": -1.06, "−1": 1.25}, "level_(+1/−1)_with_the_first_form_at_−1,_from_the_conduction_edge_eV": 1.15}], "notes": ["At charge +1, the film doesn't go back once the defect is undone, but in r²SCAN stays 0.07 eV over where it began.", "At charge 0, in relaxed HSE06, the electrons lie in the conduction band, so there is no value.", "At charge 0, the program warns of gap_may_close in relaxed HSE06.", "At charge 0, relaxing in HSE06 led to another structure, with a move of 1.5 Å, so that has no value.", "In the first form at −1, the film doesn't go back once the defect is undone, but in r²SCAN stays 0.15 eV over where it began.", "In the second form at −1, in r²SCAN, the highest filled level lies over the conduction edge or within 0.3 eV of it, so in a larger cell the band may take its electrons.", "In the second form at −1, a start whose charge was trapped further off, and so doesn't count as this defect's, lay 0.6 eV lower in the search.", "In the second form at −1, the film doesn't go back once the defect is undone, but in r²SCAN stays 2.74 eV over where it began."], "note_on_the_runs": "A run of rough relaxations has up to four, with the time of all and the steps of the longest.", "run_times": ["rough r²SCAN relaxations of a search, in our DFT code, 31 runs (162 to 163 atoms): 98 to 561 s each on 8 vCPUs (AMD EPYC, Intel Xeon).", "relaxations with a learned potential, and not DFT, 2 runs (163 atoms): 5 to 7 s each on one shared H100.", "r²SCAN relaxation and single point, in our DFT code, 7 runs (162 to 163 atoms): 177 to 408 s each on 8 vCPUs (AMD EPYC, Intel Xeon).", "single points in HSE06, DD-PBE0, HISS, with the search for lower states, in our DFT code, 4 runs (162 to 163 atoms): 35 to 111 s each on one H200.", "HSE06 relaxation and single point, in our DFT code, 4 runs (162 to 163 atoms): 19 to 54 s each on one H200.", "r²SCAN force constants by finite differences, in our DFT code, 3 runs (163 atoms): 206 to 430 s each on 8 vCPUs (AMD EPYC).", "the molecule H₂ in each method, in our DFT code (2 atoms): 56 s on one H200.", "rough r²SCAN relaxations of a search, in our DFT code, 26 runs (162 to 163 atoms): 190 to 2,783 s each on 4 vCPUs (AMD EPYC, Intel Xeon).", "single points in HSE06, DD-PBE0, HISS, with the search for lower states, in our DFT code (163 atoms): 40 s on one H100.", "HSE06 relaxation and single point, in our DFT code (163 atoms): 27 s on one H100.", "rough r²SCAN relaxations of a search, in our DFT code (162 atoms): 13 s on one H200.", "r²SCAN relaxation and single point, in our DFT code (162 atoms): 11 s on one H200.", "single points in r²SCAN, HSE06, DD-PBE0, HISS, with the search for lower states, in our DFT code (162 atoms): 113 s on one H200.", "single points in HSE06, with the search for lower states, in our DFT code (162 atoms): 45 s on one H200."]}